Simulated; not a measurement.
{"formula": "Sr3Fe2O5Br2", "space_group": "I4/mmm", "property": "magnetic ground state among collinear orders", "method": {"name": "r²SCAN+U+rVV10 (U = 2.5 eV on Fe)", "program": "dft", "known_error": "On oxides and halides with a U in our tests, it told rightly whether a magnet has a net moment or is an antiferromagnet in 158 of 184, missed measured ordered moments by 0.3 μB on average, and gave an order to 10 of 11 that really have none. Its competing phases and elements may have used one too. Put on one zero, their energies agreed within 0.13 meV per atom in nine of ten, but about one magnetic run in fifty ended in another state."}, "notes": ["The moments are spins alone, and a site's is that within a sphere whose radius is about 0.4 of its atom's shortest bond.", "In our tests on oxides, the gap in r²SCAN with a U missed measured ones by 0.5 eV on average, and was about as often too wide as too narrow."], "caution": "Some of these results are doubtful; see the notes after them.", "values": {"magnetic_order": "antiferromagnetic", "kind_of_order_is_decided_in_this_method": true, "net_moment_μB_per_formula_unit": 0.0, "site_moments_μB": {"Fe": [3.75, -3.75]}, "list_of_orders": [{"order": "the ground state's order (spins opposed in all of the Fe–Fe pairs at 3.78 Å, all at 3.97 Å and half at 9.30 Å)", "energy_meV_per_magnetic_atom": -293}, {"order": "spins opposed in all of the Fe–Fe pairs at 3.78 Å, half at 3.97 Å and half at 9.30 Å", "energy_meV_per_magnetic_atom": -213}, {"order": "spins opposed in none of the Fe–Fe pairs at 3.78 Å, all at 3.97 Å and half at 9.30 Å", "energy_meV_per_magnetic_atom": -202}, {"order": "spins opposed in all of the Fe–Fe pairs at 3.78 Å, none at 3.97 Å and all at 9.30 Å", "energy_meV_per_magnetic_atom": -114}, {"order": "parallel spins", "energy_meV_per_magnetic_atom": 0}]}, "structure": {"cell": {"a": 3.956, "c": 25.349}, "sites": [["Sr", "2a", 0, 0, 0], ["Sr", "4e", 0, 0, 0.1457], ["Fe", "4e", 0, 0, 0.4261], ["O", "2b", 0, 0, 0.5], ["O", "8g", 0, 0.5, 0.0836], ["Br", "4e", 0, 0, 0.3]], "relaxed_in": "r²SCAN+U+rVV10 (U = 2.5 eV on Fe)", "starting_structure": "a measured one from the Crystallography Open Database"}, "measured": ["The measured magnetic order is antiferromagnetic, in a G-type pattern, at 4 K, by neutron diffraction, on a polycrystal (Rong et al., arXiv:2611.20133, 2026).", "The measured ordered moment of its Fe atoms is 4.07 μB, at 2 K, by neutron diffraction, on a powder (Knee et al., Solid State Sciences, 2004).", "A real order can be non-collinear, or repeat over a longer distance than any of the few arrangements that are calculated.", "An ordered moment that is measured by neutrons includes the orbital part, and in an antiferromagnet is lowered by zero-point fluctuations of the spins, while a calculated one is the spin within a sphere."], "ground_state": {"method": "r²SCAN+U+rVV10", "program": "dft", "energy_above_hull_meV_per_atom": 0}, "notes_on_the_results": {"notes": ["By their coarse meshes of k-points, the list's energies can be several meV off.", "Spins are opposed in all of the Fe–Fe pairs at 3.75 Å and in all at 3.96 Å. The pairs that O bridges at over 140° are Fe–O–Fe at 3.75 Å (180°) and 3.96 Å (166°), all opposed.", "This is the lowest state found from nine collinear starts. The list's distances and energies, per Fe, are from rougher runs with fewer k-points, on the structure relaxed from parallel spins. With the two compared states relaxed and with the full k-points, this state lies 299 meV per Fe below parallel spins. The list leaves out further states, from −114 up."]}}